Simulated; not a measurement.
{"formula": "Cs2Mg2S3", "space_group": "C2/m", "property": "band gap", "method": {"name": "HSE06, without phonons or spin–orbit coupling, but for the values that name the coupling", "program": "dft", "known_error": "In our tests on 150 semiconductors to which it gave 1 to 4 eV, HSE06 missed the measured gap by 0.3 eV on average, and was up to about 1 eV too narrow in ionic ones."}, "notes": ["Coordinates of k are in the reciprocal axes of the conventional cell."], "structure": {"cell": {"a": 13.685, "b": 4.159, "c": 8.591, "beta": 123.27}, "sites": [["Cs", "4i", 0.4294, 0, 0.6446], ["Mg", "4i", 0.1916, 0, 0.0658], ["S", "2a", 0, 0, 0], ["S", "4i", 0.1955, 0, 0.7775]], "relaxed_in": "r²SCAN+rVV10", "starting_structure": "a calculated one from the Alexandria database"}, "values": {"band_gap_eV": 3.47, "gap_type": "indirect", "valence_top_at": "zone-boundary point k = (1, 0, −0.5)", "conduction_bottom_at": "Γ", "least_direct_gap_eV": 3.51, "least_direct_gap_at": "Γ", "band_gap_with_spin_orbit_eV": 3.47}, "ground_state": {"method": "r²SCAN+rVV10", "program": "dft", "energy_above_hull_meV_per_atom": 22, "band_gap_eV": 2.94, "magnetic_order": "none"}, "notes_on_the_results": {"notes": ["Spin–orbit coupling doesn't change the gap in r²SCAN on this structure, and so is taken not to change HSE06's."]}, "run_times": {"this_property": ["HSE06 single point with band energies (7 atoms, 54 k-points, bands at 3 k-points): 23 s on 16 vCPUs (Intel Xeon).", "r²SCAN single point, 2 runs (7 atoms): 7 s (48 k-points) and 21 s (200 k-points) on 4 vCPUs (Intel Xeon).", "r²SCAN single point with band energies, 2 runs (7 atoms, 48 k-points): 10 s (bands at 10 k-points) and 20 s (bands at 88 k-points) on 4 vCPUs (Intel Xeon).", "r²SCAN+SOC single point with band energies (7 atoms, 48 k-points, with a search for the band edges over many further k-points): 6 s on 16 vCPUs (AMD EPYC).", "Together these used 12 vCPU-minutes.", "Of these, the runs added for a study of the band edges with spin–orbit coupling (methods run: r²SCAN, r²SCAN+SOC) used 5.5 vCPU-minutes.", "A calculation may also rest on runs that weren't added for it."]}}